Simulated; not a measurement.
{"material": "amorphous Ge₂₃Se₄₇Te₃₀", "family": "selector and phase-change alloys", "design": {"base": "Se", "second": "Te", "second_percent": 30, "third": "Ge", "third_percent": 23, "fourth": null, "fourth_percent": 0}, "nominal_atomic_percent": {"Ge": 23.0, "Se": 47.0, "Te": 30.0}, "method": "One cell of this glass, which learned potentials quenched from the melt and DFT then relaxed. One cell's values scatter about the glass's. The melts were cooled under a load, which was chosen to bring six trial glasses near their measured densities. So fast a quench leaves more disorder than a real glass has, and the composition may really crystallise or unmix. VASP then calculated the cells in r²SCAN+rVV10 at one k-point, without spin. A cell counts as relaxed if no force is over 0.15 eV/Å. A learned potential proposes how the ions follow a strain or a field, and directions in which it slides are pinned. That can leave one cell's modulus a fifth too high. The moduli are Voigt's averages, an upper bound. Neighbours are counted within 0.4 Å of the sum of their covalent radii but not across four-membered rings, and their means are over the atoms. The mean bond length averages each kind of bond's median. The formation energy is from the elements' crystals and molecules, whose runs had their own cutoff and k-meshes, with no correction. The electrons' responses are plain r²SCAN's. The spectrum is of independent electrons on a finer mesh, with the empty bands raised by HSE06's shift. Tauc's line is fitted where α is 100,000 to 400,000 per cm. The index is at 1550 nm, from that spectrum alone. The index leaves out the defects' absorption, below the Tauc gap or under 0.25 eV in r²SCAN. A nearly gapless cell's index can be a fifth from the others'.", "check_against_measurements": {"summary": "Against measurements on chalcogenide films and glasses, this method's mean error, and its root-mean-square error in a change, were: density 3% low and 4% (32 cases, and 1 with no value); Young's modulus 14% low and 20% (32 cases); index 7% high and 11% (18 cases); dielectric constant κ 4% high and 24% (8 cases, and 2 with no value); Tauc gap 22% low and 29% (27 cases). Over amorphous materials of all sorts, they were 1% high and 2% for 50 bond lengths, and 1% high and 13% for 53 coordination numbers. Between like materials the Tauc gap did no better than predicting no change. There were too few cases to judge dielectric constant κ. No formation energy or thermal conductivity was compared.", "properties": {"density": {"bar": "met", "least_change_taken_as_resolved": "10%"}, "Young's modulus": {"bar": "missed, with an error in a change of 20%, against a bar of 13% and 44% for predicting no change", "least_change_taken_as_resolved": "22%"}, "refractive index": {"bar": "missed, with an error in a change of 11%, against a bar of 3.5% and 22% for predicting no change", "least_change_taken_as_resolved": "13%"}, "mean bond length": {"bar": "missed, with an error in a change of 2.7% among films, against a bar of 2% and 22% for predicting no change", "least_change_taken_as_resolved": "4%"}, "mean coordination number": {"bar": "missed, with an error in a change of 13% (15% among films), against a bar of 10% and 69% for predicting no change", "least_change_taken_as_resolved": "17%"}}, "failed": {"Tauc gap, between like materials": "an error in a change of 29%, against a bar of 9% and 24% for predicting no change"}}, "atoms_in_the_cell": {"Ge": 23, "Se": 47, "Te": 30}, "density_g_per_cm3": 4.632, "youngs_modulus_gpa": 13.43, "mean_coordination": 2.48, "mean_bond_length_angstrom": 2.483, "formation_energy_ev_per_atom": -0.094, "static_dielectric_constant": 12.996, "refractive_index": 2.912, "tauc_gap_ev": 1.172, "bulk_modulus_gpa": 12.635, "shear_modulus_gpa": 5.076, "electronic_dielectric_constant": 8.008, "hse06_gap_between_levels_at_gamma_ev": 1.271, "failures": [], "structure_from_the_learned_potential": {"cubic_cell_side_angstrom": 14.869, "positions_angstrom": {"Ge": [[0.01, 0.461, 13.227], [4.926, 11.078, 7.235], [3.548, 0.649, 13.78], [6.119, 1.942, 11.455], [3.625, 7.798, 13.576], [12.477, 13.106, 3.832], [5.321, 6.159, 5.661], [13.288, 10.202, 2.045], [12.175, 6.043, 10.04], [6.776, 8.759, 7.649], [9.363, 14.574, 5.048], [9.897, 10.636, 0.151], [9.724, 14.003, 1.542], [13.928, 7.767, 4.686], [8.855, 3.74, 13.305], [13.196, 2.723, 11.479], [10.017, 10.327, 9.44], [8.881, 2.131, 9.571], [6.705, 9.717, 13.43], [11.574, 7.738, 7.482], [1.584, 3.254, 0.487], [7.06, 11.559, 10.179], [2.48, 7.297, 5.996]], "Se": [[0.664, 6.087, 5.089], [5.735, 7.795, 12.45], [6.102, 11.747, 12.333], [5.575, 3.511, 9.811], [7.833, 0.442, 10.792], [4.282, 7.978, 4.574], [13.843, 7.927, 2.301], [0.419, 11.501, 1.934], [1.154, 5.586, 0.564], [12.953, 13.967, 13.083], [14.388, 2.011, 0.169], [12.965, 13.372, 9.389], [2.419, 2.366, 2.552], [7.039, 10.577, 6.21], [12.268, 10.408, 14.757], [0.396, 1.628, 11.217], [11.868, 6.421, 12.366], [9.888, 3.652, 11.155], [8.652, 13.028, 3.378], [2.283, 6.993, 11.773], [10.129, 6.411, 8.857], [8.658, 1.225, 1.126], [6.247, 4.518, 4.241], [13.204, 3.977, 9.491], [7.484, 3.356, 8.12], [13.555, 7.52, 8.781], [7.384, 6.669, 6.812], [4.563, 9.039, 8.475], [4.984, 0.057, 0.702], [9.071, 9.419, 13.129], [4.507, 0.19, 11.676], [11.53, 13.856, 5.864], [6.895, 6.063, 0.666], [14.363, 9.822, 5.805], [1.767, 13.941, 13.927], [10.696, 1.382, 8.257], [12.037, 14.336, 1.857], [3.598, 5.52, 7.149], [3.056, 2.941, 13.548], [7.856, 9.163, 9.848], [6.612, 3.012, 13.544], [11.74, 6.933, 5.261], [9.176, 12.543, 9.648], [9.177, 12.826, 14.449], [11.83, 10.807, 3.785], [5.366, 12.701, 8.949], [10.706, 9.946, 7.229]], "Te": [[5.809, 0.352, 5.087], [2.08, 13.397, 9.19], [10.726, 2.516, 0.091], [2.61, 1.328, 5.975], [4.88, 12.931, 3.864], [10.056, 3.26, 6.6], [3.634, 6.238, 0.824], [11.064, 4.669, 2.016], [13.078, 4.351, 13.567], [0.189, 13.396, 3.677], [7.619, 14.23, 6.919], [4.88, 2.252, 2.0], [6.092, 10.155, 1.048], [13.74, 10.941, 9.734], [8.585, 9.553, 2.166], [14.766, 13.43, 7.574], [1.173, 10.769, 12.265], [8.994, 6.223, 13.998], [7.625, 6.491, 3.07], [0.227, 2.653, 6.657], [3.049, 11.746, 5.567], [13.54, 4.066, 2.937], [3.259, 1.055, 8.595], [1.507, 9.293, 7.38], [9.424, 2.128, 4.099], [13.349, 1.883, 4.763], [11.721, 10.043, 11.378], [0.138, 8.229, 12.347], [11.383, 0.843, 11.984], [2.887, 10.124, 14.48]]}}, "structure_relaxed_by_dft": {"cubic_cell_side_angstrom": 14.891, "positions_angstrom": {"Ge": [[0.102, 0.471, 13.373], [5.054, 11.128, 7.4], [3.67, 0.65, 13.843], [6.234, 1.908, 11.527], [3.506, 7.835, 13.582], [12.534, 13.162, 3.796], [5.548, 6.133, 5.539], [13.134, 10.152, 1.964], [12.378, 5.929, 9.882], [6.942, 8.661, 7.945], [9.389, 14.571, 5.141], [9.729, 10.39, 0.311], [9.878, 14.028, 1.543], [14.17, 7.913, 4.825], [8.9, 3.837, 13.173], [13.381, 2.708, 11.515], [9.848, 10.192, 9.613], [8.777, 2.272, 9.371], [6.396, 10.051, 13.502], [11.674, 7.765, 7.441], [1.694, 3.26, 0.608], [6.649, 11.29, 10.324], [2.686, 7.236, 5.98]], "Se": [[0.796, 6.118, 5.096], [5.539, 8.114, 12.38], [5.899, 12.137, 12.57], [5.763, 3.771, 10.175], [7.904, 0.485, 10.65], [4.426, 7.952, 4.5], [14.591, 8.374, 2.537], [14.481, 11.957, 1.141], [1.231, 5.582, 0.792], [13.041, 14.044, 13.149], [14.501, 2.072, 0.244], [12.952, 13.44, 9.405], [2.565, 2.357, 2.653], [7.243, 10.57, 6.591], [11.787, 9.174, 0.255], [0.547, 1.589, 11.35], [11.934, 6.326, 12.212], [9.908, 3.653, 11.003], [8.685, 13.115, 3.352], [2.078, 6.992, 11.86], [10.415, 6.059, 8.56], [8.732, 1.036, 0.633], [6.59, 4.521, 4.145], [13.558, 3.913, 9.511], [7.076, 3.372, 8.145], [13.675, 7.542, 8.718], [7.536, 6.745, 6.691], [4.671, 9.076, 8.665], [5.054, 14.866, 0.768], [8.748, 9.516, 13.224], [4.515, 0.253, 11.669], [11.658, 13.918, 5.856], [6.938, 6.235, 0.479], [14.577, 9.769, 6.224], [1.876, 13.955, 14.005], [10.585, 1.97, 7.853], [12.079, 14.679, 2.019], [3.848, 5.454, 7.066], [3.176, 2.955, 13.693], [8.246, 8.428, 9.935], [6.736, 2.978, 13.625], [11.922, 7.178, 5.142], [8.94, 12.32, 9.942], [9.617, 12.643, 14.534], [11.65, 10.942, 3.618], [5.324, 12.95, 8.935], [10.735, 9.948, 7.403]], "Te": [[5.768, 0.207, 5.417], [2.159, 13.442, 8.982], [10.75, 2.541, 14.817], [2.399, 1.258, 5.863], [5.141, 12.815, 4.007], [9.408, 3.54, 6.192], [3.695, 6.283, 0.817], [10.85, 4.701, 1.915], [13.229, 4.43, 13.508], [0.209, 12.926, 3.413], [7.692, 14.067, 7.085], [5.02, 2.159, 2.083], [5.668, 10.163, 1.116], [13.686, 11.012, 9.856], [8.205, 9.714, 2.33], [14.7, 13.425, 7.562], [1.052, 10.861, 12.334], [8.964, 6.356, 13.774], [7.722, 6.718, 2.872], [0.033, 2.616, 6.585], [3.247, 11.53, 5.557], [13.358, 4.262, 2.858], [2.998, 1.169, 8.505], [1.827, 9.115, 7.587], [9.211, 1.972, 3.927], [13.084, 2.087, 4.693], [11.686, 10.114, 11.493], [14.873, 8.323, 12.387], [11.504, 0.879, 11.941], [2.595, 10.018, 14.631]]}}, "run_times": ["melt and quench on a learned NEP in LAMMPS, and an anneal on PET-MAD-S 1.6, 6 runs (100 atoms): 923 to 1,603 s each on 4 vCPUs (AMD EPYC).", "r²SCAN+rVV10 relaxation in VASP, 6 runs (100 atoms): 519 to 2,143 s each on 16 vCPUs (AMD EPYC, Intel Xeon).", "r²SCAN response to a field in VASP, 4 runs (100 atoms): 2,645 to 12,411 s each on 16 vCPUs (AMD EPYC).", "r²SCAN+rVV10 force constants in VASP, 3 runs (100 atoms): 581 to 855 s each on 16 vCPUs (AMD EPYC).", "r²SCAN+rVV10 elastic constants in VASP, 6 runs (100 atoms): 899 to 2,719 s each on 16 vCPUs (AMD EPYC, Intel Xeon).", "HSE06 levels in VASP, 4 runs (100 atoms): 174 to 472 s each on 16 vCPUs (AMD EPYC, Intel Xeon).", "r²SCAN optical spectrum in VASP, 4 runs (100 atoms): 821 to 1,226 s each on 16 vCPUs (AMD EPYC)."]}